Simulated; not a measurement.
{"formula": "C10H12CdN10O12", "space_group": "P-1", "property": "relaxed structure and formation energy", "method": {"name": "r²SCAN+rVV10", "program": "dft", "known_error": "On molecular and organic crystals with hydrogen in our tests, none with a Hubbard U, it put 14 formation energies 0.1 eV per atom below their measured enthalpies, and made volumes 5% too small, on average. Its competing phases and elements may have used any of our builds. Put on one zero, their energies agreed within 0.13 meV per atom in nine of ten, but about one magnetic run in fifty ended in another state."}, "notes": ["DFT took every step of the relaxation. No distortion of lower symmetry was looked for, except any that an order of spins or orbitals brings, so the crystal may be unstable against one.", "The hull is built from a list of measured and predicted phases of these elements, in the same method. Most of those were relaxed by a learned potential and then loosely by DFT, which in a few left the potential's cell as it was.", "The formation energy leaves out zero-point energy, which matters with so much hydrogen, and in our tests those of compounds rich in N–H bonds lay 0.06 to 0.19 eV per atom below their measured enthalpies.", "The cohesive energy is relative to free atoms, and not to free molecules.", "An organic compound can lie far above the hull and still keep, since its bonds change only over high barriers.", "The groups are judged by their atoms' distances, and leave out bonds to metals.", "A label such as C1 counts that element's sites, in the structure's order.", "The formation energy is relative to hcp Cd, graphite, O₂ molecules, N₂ molecules and H₂ molecules.", "Our list of phases has no other structure of this formula, so none was compared.", "In a crystal of molecules, the gap in r²SCAN+rVV10 was typically 35 to 45% narrower than by G₀W₀ in our tests."], "caution": "Some of these results are doubtful; see the notes after them.", "structure": {"cell": {"a": 6.857, "b": 8.019, "c": 8.865, "alpha": 110.33, "beta": 100.64, "gamma": 104.48}, "sites": [["Cd", "1a", 0, 0, 0], ["C", "2i", 0.2271, 0.9386, 0.5467], ["C", "2i", 0.2312, 0.1869, 0.7624], ["C", "2i", 0.2838, 0.1345, 0.6105], ["C", "2i", 0.3407, 0.5113, 0.8114], ["C", "2i", 0.3719, 0.2764, 0.5558], ["O", "2i", 0.0648, 0.4746, 0.3564], ["O", "2i", 0.1616, 0.3202, 0.1439], ["O", "2i", 0.1939, 0.612, 0.2069], ["O", "2i", 0.2681, 0.9376, 0.1303], ["O", "2i", 0.3715, 0.6787, 0.8944], ["O", "2i", 0.4324, 0.2515, 0.4287], ["N", "2i", 0.1378, 0.4706, 0.2369], ["N", "2i", 0.1501, 0.037, 0.7923], ["N", "2i", 0.1503, 0.8876, 0.6575], ["N", "2i", 0.2622, 0.3708, 0.8604], ["N", "2i", 0.3873, 0.4552, 0.6602], ["H", "2i", 0.0849, 0.753, 0.6487], ["H", "2i", 0.2318, 0.8358, 0.431], ["H", "2i", 0.2266, 0.4057, 0.9718], ["H", "2i", 0.3344, 0.8542, 0.0678], ["H", "2i", 0.368, 0.0404, 0.2331], ["H", "2i", 0.45, 0.5642, 0.6277]], "relaxed_in": "r²SCAN+rVV10", "before_relaxation": {"source": "a measured one from the Crystallography Open Database", "space_group": "P-1", "cell": {"a": 7.135, "b": 7.946, "c": 9.039, "alpha": 109.25, "beta": 99.62, "gamma": 104.44}, "sites": [["Cd", "1a", 0, 0, 0], ["C", "2i", 0.22, 0.9411, 0.5575], ["C", "2i", 0.2241, 0.1915, 0.7647], ["C", "2i", 0.2785, 0.1369, 0.6177], ["C", "2i", 0.3435, 0.5168, 0.8106], ["C", "2i", 0.3694, 0.2786, 0.5618], ["O", "2i", 0.0674, 0.4763, 0.3505], ["O", "2i", 0.1387, 0.3233, 0.1323], ["O", "2i", 0.2048, 0.6216, 0.2122], ["O", "2i", 0.2839, 0.9621, 0.1148], ["O", "2i", 0.3769, 0.684, 0.8901], ["O", "2i", 0.4249, 0.2491, 0.4362], ["N", "2i", 0.1343, 0.4745, 0.2325], ["N", "2i", 0.1373, 0.0407, 0.7943], ["N", "2i", 0.1378, 0.8897, 0.6644], ["N", "2i", 0.2586, 0.3763, 0.8592], ["N", "2i", 0.3908, 0.4591, 0.663], ["H", "2i", 0.069, 0.764, 0.642], ["H", "2i", 0.208, 0.832, 0.445], ["H", "2i", 0.246, 0.442, 0.984], ["H", "2i", 0.331, 0.878, 0.091], ["H", "2i", 0.377, 0.028, 0.2], ["H", "2i", 0.445, 0.542, 0.642]]}}, "values": {"formation_energy_eV_per_atom": -0.495, "energy_above_hull_meV_per_atom": 288, "cohesive_energy_eV_per_atom": 4.69, "band_gap_eV": 3.68, "gap_is_direct": true, "least_direct_gap_eV": 3.68, "density_g_per_cm3": 2.27, "volume_Å3_per_atom": 9.39, "magnetic_order": "none", "covalent_groups_of_non_metals_per_formula_unit": {"C5H4N4O2": 2, "NO3": 2, "H2O": 2}, "dimensions_of_bonding": 0, "is_polar": false, "nearest_neighbours_Å": {"O–H": 0.97, "N–H": 1.02, "C–H": 1.08, "C–O": 1.23, "O–N": 1.24, "C–N": 1.33, "C–C": 1.39, "Cd–O": 2.25}, "neighbours": {"Cd": "4 O (2 at 2.25 and 2 at 2.29 Å) and 2 N at 2.34 Å [CdO₄N₂ octahedron, angles 85 to 95°]", "C1": "1 H at 1.08 Å, 1 N at 1.33 Å and 1 C at 1.39 Å (N–C–C 106°)", "C2": "2 N at 1.33 and 1.36 Å and 1 C at 1.41 Å", "C3": "3 C (1 at 1.39, 1 at 1.41 and 1 at 1.43 Å)", "C4": "1 O at 1.23 Å and 2 N at 1.37 and 1.38 Å", "C5": "1 O at 1.24 Å, 1 N at 1.37 Å and 1 C at 1.43 Å", "O1 and O3": "1 N at 1.24 to 1.25 Å", "O2": "1 N at 1.27 Å and 1 Cd at 2.29 Å (N–O–Cd 144°)", "O4": "2 H at 0.97 Å (112° apart) and 1 Cd at 2.25 Å", "O5 and O6": "1 C at 1.23 to 1.24 Å", "N1": "3 O (1 at 1.24, 1 at 1.25 and 1 at 1.27 Å)", "N2": "1 C at 1.33 Å, 1 N at 1.37 Å (C–N–N 104°) and 1 Cd at 2.34 Å", "N3": "1 H at 1.03 Å, 1 C at 1.33 Å and 1 N at 1.37 Å (C–N–N 113°)", "N4 and N5": "1 H at 1.02 to 1.03 Å and 2 C at 1.36 to 1.38 Å (C–N–C 121 to 128°)", "H1, H3 and H6": "1 N at 1.02 to 1.03 Å, facing 1 O at 1.78 to 1.96 Å (N–H···O 146 to 178°)", "H2": "1 C at 1.08 Å", "H4 and H5": "1 O at 0.97 Å, facing 1 O at 1.80 to 1.84 Å (O–H···O 152 to 159°)"}, "lowest_mixture_of_other_formulas": [{"formula": "C3H3O3N3", "space_group": "C2/c", "share_of_atoms": 0.4, "formation_energy_eV_per_atom": -0.711, "structure_is_from": "the Materials Project"}, {"formula": "NH4HCO3", "space_group": "Pccn", "share_of_atoms": 0.333, "formation_energy_eV_per_atom": -0.965, "structure_is_from": "the Materials Project"}, {"formula": "CdCO3", "space_group": "R-3c", "share_of_atoms": 0.111, "formation_energy_eV_per_atom": -1.547, "structure_is_from": "the Materials Project"}, {"formula": "N2", "space_group": "P4_2/mnm", "share_of_atoms": 0.089, "formation_energy_eV_per_atom": -0.047, "structure_is_from": "the Materials Project"}, {"formula": "C", "share_of_atoms": 0.067}], "energy_above_that_mixture_meV_per_atom": 288}, "measured": ["Measured at 295 K: a = 7.135 Å, b = 7.946 Å, c = 9.039 Å, α = 109.25°, β = 99.62° and γ = 104.44° (Acta Crystallographica C, 1994; COD 2009562). The relaxed volume is 6.3% smaller. In the measured cell, the relaxed fractional coordinates put the farthest atom 0.31 Å from its measured place.", "Measured: volume 10.02 Å³/atom (295 K, diffraction)."], "notes_on_the_results": {"notes": ["Its volume ends 6% smaller than in the measured structure from which it began. The calculation leaves out thermal and zero-point expansion.", "Through its 4 O, Cd shares corners with 2 N. Through its 3 O, N1 shares a corner with 1 Cd. That count leaves out C.", "The strongest bonds, judged by their lengths, form separate CdC₁₀O₁₂N₁₀H₁₂ groups, and the shortest contact between those is O–H at 1.78 Å. Between atoms other than H it is O–O at 2.73 Å.", "Started from a learned potential's guess instead, DFT ends with 20 of the 45 atoms over 0.15 Å from the places that are given, by up to 0.59 Å for O, in a cell that is strained by up to 12%. That is 43 meV lower for all 45 atoms together, though on another k-mesh.", "No moments survive from a start with parallel spins.", "The band gap is direct, at the zone-boundary point k = (0.5, −0.5, 0.5). Here k is in the reciprocal axes of the conventional cell."]}, "run_times": {"relaxation_and_ground_state": ["The learned potential PET-MAD, first guess at the structure, which DFT may not use (45 atoms): 38 s on 4 vCPUs (AMD EPYC).", "r²SCAN+rVV10 single point, 2 runs (45 atoms, spin-polarised): 12 s (3×3×3 k-mesh) and 20 s (36 k-points) on 16 vCPUs (AMD EPYC).", "r²SCAN+rVV10 relaxation, 7 runs (45 atoms): from 8 s (3×3×3 k-mesh, 2 steps) to 39 s (3×3×3 k-mesh, 14 steps) on 16 vCPUs, summing to 2.5 min.", "r²SCAN+rVV10 single point with band energies, 3 runs (45 atoms, 36 k-points): from 14 s (bands at 45 k-points) to 21 s (bands at 93 k-points) on 16 vCPUs (AMD EPYC), summing to 50 s.", "Together these used 64 vCPU-minutes."]}}